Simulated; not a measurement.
{"formula": "CeNi2Sn2", "space_group": "P4/nmm", "property": "Mössbauer parameters", "of": {"nucleus": "119Sn"}, "method": {"name": "r²SCAN", "program": "dft", "known_error": "In our tests its isomer shifts missed 27 measured ones by 0.12 mm/s on average, and its splittings were typically a quarter off, and too large for tin(II)."}, "notes": ["The parameters are for atoms at rest. Velocities are for the γ ray of 23.87 keV. The splitting has the sign of eQVzz, for the excited level's tabulated quadrupole moment Q of −132 mb (Stone, IAEA, INDC(NDS)-0833, 2021). A site's number counts its element's sites in the structure's order.", "The hyperfine field rests on the calculated magnetic order, leaves out its orbital and dipolar parts, and isn't given as a value. At Sb in Pd₂MnSb it was 15% too large (Phys. Rev. C 13, OSTI 7362589).", "The isomer shift is against CaSnO₃ or SnO₂, from the density at the nucleus by a straight line that is fitted to the measured shifts of 27 sites. How well it ranks similar crystals hasn't been tested.", "Spin–orbit coupling is left out, which can move the gradients at and beside Ce and Sn. In our tests it moved some heavy elements' by next to nothing, and Bi's in Bi₂Se₃ by over half.", "The gradients are those of the magnetic state, whose order, uneven filling of the orbitals or slight distortion can give a site a gradient or an asymmetry that the structure's symmetry forbids.", "The remaining notes are on the crystal's structure and ground state.", "r²SCAN leaves the 4f electron of trivalent Ce at the Fermi level, which can make an insulator a metal. A partly filled 4f shell has several states in r²SCAN, and a calculation can end in one that is up to 0.1 eV per atom above the lowest.", "r²SCAN can give a metal moments that are too large, or that the real one lacks, and can choose the wrong order."], "structure": {"origin_choice": 2, "cell": {"a": 4.446, "c": 10.051}, "sites": [["Ce", "2c", 0.25, 0.25, 0.239], ["Ni", "2a", 0.75, 0.25, 0], ["Ni", "2c", 0.25, 0.25, 0.6267], ["Sn", "2b", 0.75, 0.25, 0.5], ["Sn", "2c", 0.25, 0.25, 0.8756]], "relaxed_in": "r²SCAN", "starting_structure": "a calculated one from the Materials Project"}, "values": {"sites": {"Sn1": {"isomer_shift_mm_per_s": 1.68, "quadrupole_splitting_mm_per_s": 1.02, "Vzz_1e21_V_per_m2": -12.3, "asymmetry": 0.0, "Vzz_axis": "along c", "contact_hyperfine_field_T": null}, "Sn2": {"isomer_shift_mm_per_s": 1.67, "quadrupole_splitting_mm_per_s": -0.06, "Vzz_1e21_V_per_m2": 0.73, "asymmetry": 0.2, "Vzz_axis": "along c (towards a neighbouring Ni)", "contact_hyperfine_field_T": null}}, "mean_isomer_shift_mm_per_s": 1.68}, "ground_state": {"method": "r²SCAN", "program": "dft", "energy_above_hull_meV_per_atom": 0, "magnetic_order": "antiferromagnetic"}, "notes_on_the_results": {"notes": ["At Sn1 the calculation gives a contact hyperfine field of zero.", "At Sn2 the calculation gives a contact hyperfine field of size 1.8 T.", "By Löwdin's projections, Sn1's valence shell holds 1.38 s and 2.92 p electrons, of which the p orbital along the axis of Vzz holds 1.10 electrons, and the two across it 0.91 each on average; Sn2's valence shell holds 1.40 s and 3.13 p electrons, of which the p orbital along the axis of Vzz holds 1.03 electrons, and the two across it 1.05 each on average. These counts move charge from anions to cations, so they compare only between sites with like neighbours, and to about 0.03 electron. In our tests an imbalance of under 0.2 electron followed the gradient poorly. In a few test crystals an s electron was worth about +3.6 mm/s of shift, and a p electron −0.4."]}, "run_times": {"this_property": ["r²SCAN single point with electric field gradients, 2 runs (20 atoms, spin-polarised): 85 s (216 k-points) and 2.1 min (490 k-points) on 16 vCPUs (AMD EPYC).", "r²SCAN single point (20 atoms, 216 k-points, spin-polarised): 99 s on 16 vCPUs (AMD EPYC).", "Together these used 83 vCPU-minutes."]}}